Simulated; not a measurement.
{"material": "A free film of polar orthorhombic (Pca2₁) Hf0.5Zr0.5O2 with (100) faces, 6 layers of cations thick, in a 1×2 cell, at its crystal's own lattice, bare, doped with 1 × (2 N for O and 1 O vacancy) in the cell", "series": ["A free film of Hf0.5Zr0.5O2, 6 layers of cations thick, with 4 in each, at its crystal's own lattice, doped with 1 × (2 N for O and 1 O vacancy) in the cell. What changes is the phase and its face.", "A free film of a compound in the phase polar orthorhombic (Pca2₁) with (100) faces, 6 layers of cations thick, in a 1×2 cell, at its crystal's own lattice, bare, doped with 1 × (2 N for O and 1 O vacancy) in the cell. What changes is the compound.", "A free film of polar orthorhombic (Pca2₁) Hf0.5Zr0.5O2 with (100) faces, 6 layers of cations thick, in a 1×2 cell, at its crystal's own lattice, bare, doped with 1 × (a dopant's neutral group) in the cell. What changes is the dopant."], "method": "Plane-wave PAW DFT in VASP 6.6.1, with static nuclei and a 600 eV cutoff, on a neutral periodic film of Zr12Hf12O45N2 with 14 Å of vacuum and a dipole correction. It was cut from the crystal's r²SCAN+rVV10 structure (indexed on a cell of 5.248, 5.039 and 5.061 Å at 90.0°, 90.2° and 90.0°), with a face of 5.039 × 10.123 Å at 90.0°. Hf and Zr fill alternate planes, which cross the film. Energies are on a 2×1 k-mesh that is shifted off Γ. Levels are on a 2×1 one with Γ, which can miss a band's edge, and so are HSE06's energies, as differences from r²SCAN+rVV10's. One-shot HSE06 is HSE06's energy and levels on r²SCAN+rVV10's orbitals, without self-consistency. There is no vibrational energy, substrate or electrode. The cell has 24 cation sites, 4 in each layer, so the dopants aren't dilute. At each depth the learned potential PET-MAD, with an electrostatic term of ours, searched their sites and surroundings, from the undoped film's r²SCAN+rVV10 structure. The dopants stay in the named layers of cations, or for an anion beside them, and anything that only balances their charge may lie about a layer further. The middle is only 2 layers under a face's, so it isn't the bulk. It is both central layers, which dopants may share, so the sign of the vacuum's step there can depend on which the search took. r²SCAN+rVV10 relaxed the lowest few, with every atom free and steps from PET-MAD, and the other functionals' values are single points on the lowest that keeps the phase, or failing that the lowest. For the solution energy the undoped film takes up 2 NH3 and gives off 3 H2O, with molecules as free ones at 0 K. By our own mark, a doped film keeps its phase if the bonds of the half of its cations that lie furthest from the dopants are, as vectors, within 0.16 Å of the undoped film's on average.", "known_errors": ["r²SCAN+rVV10's segregation energies, against 4 estimated from annealed surfaces (Y in ZrO2 and Al2O3, Ca in MgO and Mg in Al2O3): 143% off on average (our mark is 50%), and 3 are too large in size; 4 of 4 have the right sign. This missed our marks. Their trends across dopants, and the solution energies, are unchecked.", "The crystals' ionisation energies in HSE06, one-shot or self-consistent, against 9 from photoemission on oxides and GaN: 7% off on average (our mark is 10%), and 3 are too large in size; the changes between them are 71% off (mark 50%), and 24 of 27 go the right way. This missed our marks.", "A search with twice the effort, from another seed, found a lower form, by over 0.05 eV a cell, in 3 of 35 of the dopants' depths that keep their phase. The largest gain was 1.05 eV a cell, or 70% of their mean solution energy.", "In PBEsol, Quantum ESPRESSO's energies for each area differ from VASP's by 1.1% on average, in 82 of our bare films.", "On average over the 306 of our bare Hf0.5Zr0.5O2 films that had both, one-shot HSE06 differs from self-consistent HSE06 by 0.2% in the energy for each area, +0.05 eV (+0.6%) in the ionisation energy and +0.13 eV (+2.4%) in the gap.", "A dopant's own empty level may be further off. One-shot gaps are wider than self-consistent ones by 10% in TiO2, 32% in CeO2, and within 5% of them in our other compounds that had both.", "A doped film often has several nearly tied forms, and which is lowest can change the vacuum's step by 1 eV, or as much as its whole size."], "doubts": ["Some of these results are doubtful; see the notes after them."], "thickness_at_the_crystal's_density_nm": 1.57, "segregation_energy_eV_per_N": {"about": "The film's energy with the dopants there, over that with them in its middle.", "in the top layer": {"r²SCAN+rVV10": -0.375, "r²SCAN": -0.398, "PBEsol": -0.359, "LDA": -0.339, "one-shot HSE06": -0.478, "methods_agree_on_the_sign": "yes"}, "in the second layer": {"r²SCAN+rVV10": -0.199, "r²SCAN": -0.186, "PBEsol": -0.203, "LDA": -0.218, "one-shot HSE06": -0.241, "methods_agree_on_the_sign": "yes"}}, "about_the_edges": "Against the vacuum beside each face. The film's own edges are its last filled and first empty levels, wherever in the film they lie.", "the_undoped_film's_own_edges_eV": {"r²SCAN+rVV10": {"top": {"ionisation_energy": 7.39, "electron_affinity": 3.5}, "bottom": {"ionisation_energy": 7.58, "electron_affinity": 3.69}, "gap": 3.89}, "one-shot HSE06": {"top": {"ionisation_energy": 8.16, "electron_affinity": 3.04}, "bottom": {"ionisation_energy": 8.35, "electron_affinity": 3.23}, "gap": 5.12}}, "about_the_sites": "Coordinations are Hoppe's effective ones, with their weighted bond lengths, and charges are Bader's. A vacancy's place is the undoped film's O site that is left over when the others are paired with the doped film's anions. Those often move so that two or more sites share the vacancy, and another of them, a few Å away, could then as well have been given.", "with_the_dopants": {"in the top layer": {"search": "PET-MAD relaxed 857 starts, of which 147 left the phase, and r²SCAN+rVV10 relaxed 2. Of PET-MAD's starts, 2 came from the forms that like dopants or hosts take. The others ended -0.15 (out of the phase) eV from this one.", "r²SCAN+rVV10_change_in_the_bonds_far_from_them_A": 0.16, "that_change_in_each_layer_from_the_top_A": [0.68, 0.39, 0.26, 0.19, 0.15, 0.12], "solution_energy_eV_per_N": {"r²SCAN+rVV10": 2.976, "r²SCAN": 2.883, "PBEsol": 2.565, "LDA": 2.788, "one-shot HSE06": 2.543, "methods_agree_on_the_sign": "yes"}, "change_from_the_undoped_film_in_the_top's_vacuum_over_the_bottom's_eV": {"r²SCAN+rVV10": 0.13, "r²SCAN": 0.13, "PBEsol": 0.1, "LDA": 0.1}, "the_film's_own_edges_eV": {"r²SCAN+rVV10": {"top": {"ionisation_energy": 7.33, "electron_affinity": 3.36}, "bottom": {"ionisation_energy": 7.4, "electron_affinity": 3.43}, "gap": 3.96}, "one-shot HSE06": {"top": {"ionisation_energy": 7.93, "electron_affinity": 2.91}, "bottom": {"ionisation_energy": 8.0, "electron_affinity": 2.98}, "gap": 5.02}}, "r²SCAN+rVV10_sites": [{"what": "N", "depth_under_the_top_layer_A": 1.47, "as": "1 N on 4 cations at 2.17 Å, -1.68 e"}, {"what": "N", "depth_under_the_top_layer_A": 1.58, "distances_to_those_before_A": [4.85], "as": "1 N on 4 cations at 2.12 Å, -1.65 e"}, {"what": "O vacancy", "depth_under_the_top_layer_A": -0.84, "distances_to_those_before_A": [4.37, 3.95]}]}, "in the second layer": {"search": "PET-MAD relaxed 800 starts, of which 215 left the phase, and r²SCAN+rVV10 relaxed 2. The others ended +0.45 eV from this one.", "r²SCAN+rVV10_change_in_the_bonds_far_from_them_A": 0.05, "that_change_in_each_layer_from_the_top_A": [0.61, 0.5, 0.17, 0.05, 0.03, 0.01], "solution_energy_eV_per_N": {"r²SCAN+rVV10": 3.152, "r²SCAN": 3.095, "PBEsol": 2.722, "LDA": 2.908, "one-shot HSE06": 2.78, "methods_agree_on_the_sign": "yes"}, "change_from_the_undoped_film_in_the_top's_vacuum_over_the_bottom's_eV": {"r²SCAN+rVV10": 0.2, "r²SCAN": 0.2, "PBEsol": 0.17, "LDA": 0.17}, "the_film's_own_edges_eV": {"r²SCAN+rVV10": {"top": {"ionisation_energy": 7.36, "electron_affinity": 3.44}, "bottom": {"ionisation_energy": 7.36, "electron_affinity": 3.43}, "gap": 3.92}, "one-shot HSE06": {"top": {"ionisation_energy": 7.96, "electron_affinity": 3.0}, "bottom": {"ionisation_energy": 7.95, "electron_affinity": 2.99}, "gap": 4.96}}, "r²SCAN+rVV10_sites": [{"what": "N", "depth_under_the_top_layer_A": 1.51, "as": "1 N on 4 cations at 2.12 Å, -1.67 e"}, {"what": "N", "depth_under_the_top_layer_A": 3.95, "distances_to_those_before_A": [4.0], "as": "1 N on 4 cations at 2.13 Å, -1.72 e"}, {"what": "O vacancy", "depth_under_the_top_layer_A": 1.47, "distances_to_those_before_A": [3.22, 2.52]}]}, "in the middle": {"search": "PET-MAD relaxed 972 starts, of which 506 left the phase, and r²SCAN+rVV10 relaxed 4. Of PET-MAD's starts, 1 came from the forms that like dopants or hosts take. The others ended -0.15 (out of the phase), +0.04 and +0.04 eV from this one.", "r²SCAN+rVV10_change_in_the_bonds_far_from_them_A": 0.12, "that_change_in_each_layer_from_the_top_A": [0.01, 0.03, 0.1, 0.4, 0.4, 0.31], "solution_energy_eV_per_N": {"r²SCAN+rVV10": 3.351, "r²SCAN": 3.282, "PBEsol": 2.924, "LDA": 3.127, "one-shot HSE06": 3.021, "methods_agree_on_the_sign": "yes"}, "change_from_the_undoped_film_in_the_top's_vacuum_over_the_bottom's_eV": {"r²SCAN+rVV10": 0.21, "r²SCAN": 0.21, "PBEsol": 0.19, "LDA": 0.18}, "the_film's_own_edges_eV": {"r²SCAN+rVV10": {"top": {"ionisation_energy": 7.16, "electron_affinity": 3.58}, "bottom": {"ionisation_energy": 7.13, "electron_affinity": 3.55}, "gap": 3.58}, "one-shot HSE06": {"top": {"ionisation_energy": 7.74, "electron_affinity": 3.12}, "bottom": {"ionisation_energy": 7.72, "electron_affinity": 3.09}, "gap": 4.63}}, "r²SCAN+rVV10_sites": [{"what": "O vacancy", "depth_under_the_top_layer_A": 9.04}, {"what": "N", "depth_under_the_top_layer_A": 9.08, "distances_to_those_before_A": [3.82], "as": "1 N on 4 cations at 2.12 Å, -1.67 e"}, {"what": "N", "depth_under_the_top_layer_A": 6.33, "distances_to_those_before_A": [4.46, 2.77], "as": "1 N on 4 cations at 2.14 Å, -1.68 e"}]}}, "r²SCAN+rVV10_structure_with_the_dopants_in_the_top_layer": {"cell_A": [[5.039, 0.0, 0.0], [0.0, 10.123, 0.0], [0.0, 0.0, 29.5]], "fractional_positions": {"O": "0.5144 0.3989 0.7629; 0.4992 0.0103 0.7561; 0.0149 0.2076 0.7537; 0.4589 0.7227 0.7383; 0.9832 0.4978 0.7146; 0.9673 0.9894 0.6862; 0.5117 0.2158 0.6811; 0.9200 0.7429 0.6691; 0.0057 0.2356 0.6600; 0.4402 0.7122 0.6087; 0.0488 0.4982 0.6067; 0.9988 0.9993 0.5935; 0.5455 0.2227 0.5912; 0.5322 0.4778 0.5794; 0.4955 0.9736 0.5790; 0.9710 0.7406 0.5757; 0.0635 0.2637 0.5668; 0.9566 0.5207 0.5150; 0.4856 0.7343 0.5146; 0.9802 0.0205 0.5058; 0.4776 0.2338 0.5021; 0.4703 0.4881 0.4920; 0.4906 0.9874 0.4891; 0.9571 0.7734 0.4817; 0.9486 0.2766 0.4766; 0.0368 0.5358 0.4249; 0.5001 0.7445 0.4225; 0.0286 0.0340 0.4177; 0.5217 0.2486 0.4134; 0.5224 0.5006 0.4012; 0.5143 0.0011 0.3986; 0.0386 0.7869 0.3901; 0.0508 0.2889 0.3870; 0.9648 0.5435 0.3343; 0.5001 0.7553 0.3318; 0.9709 0.0422 0.3290; 0.4897 0.2582 0.3256; 0.4797 0.5107 0.3075; 0.4827 0.0117 0.3049; 0.9689 0.7911 0.2991; 0.9641 0.2898 0.2972; 0.9876 0.5279 0.2427; 0.4847 0.7621 0.2411; 0.9843 0.0269 0.2385; 0.4848 0.2630 0.2371", "Hf": "0.3481 0.5400 0.7289; 0.2509 0.1025 0.7155; 0.7221 0.0883 0.6348; 0.7418 0.5988 0.6325; 0.2586 0.6048 0.5509; 0.2717 0.1065 0.5438; 0.7269 0.6164 0.4604; 0.7274 0.1187 0.4536; 0.2668 0.6304 0.3691; 0.2685 0.1314 0.3639; 0.7349 0.6442 0.2771; 0.7336 0.1453 0.2727", "Zr": "0.7845 0.3292 0.7206; 0.6728 0.8743 0.7187; 0.1836 0.8536 0.6312; 0.2921 0.3479 0.6280; 0.7573 0.8720 0.5377; 0.7516 0.3551 0.5369; 0.2345 0.8777 0.4482; 0.2545 0.3729 0.4473; 0.7472 0.3848 0.3577; 0.7591 0.8895 0.3575; 0.2469 0.3933 0.2681; 0.2371 0.8965 0.2673", "N": "0.5131 0.4763 0.6710; 0.4679 0.9544 0.6675"}}, "notes_on_the_results": {"doubts": ["The film with the dopants in the top layer is only metastable. Another, in which the bonds far from them change by 0.41 Å, lies 0.15 eV a cell lower in r²SCAN+rVV10. No barrier towards the lower film was calculated, so this one may only rest on a shoulder on the way there.", "PET-MAD hasn't shown that the film with the dopants in the second layer returns to its phase with the host's own atoms put back, so its values may include a lasting rearrangement of the host.", "The film with the dopants in the middle is only metastable. Another, in which the bonds far from them change by 0.30 Å, lies 0.15 eV a cell lower in r²SCAN+rVV10. No barrier towards the lower film was calculated, so this one may only rest on a shoulder on the way there.", "With the dopants in the middle, the bonds of a face's layer change by 0.31 Å, though the film passes our mark, so the values that count from it include that rearrangement.", "The undoped film may have such a lower form too, whether or not its own record has found one, so this doesn't show that the dopants cause it."]}, "run_times": ["a crystal's r²SCAN+rVV10 relaxation in VASP, with steps from PET-MAD (12 atoms): 281 s on 16 vCPUs (Intel Xeon).", "a search of the faces with the learned potential PET-MAD, 4 runs (36 to 72 atoms): 195 to 496 s each on 16 vCPUs (AMD EPYC, Intel Xeon).", "a film's r²SCAN+rVV10 relaxation in VASP, with steps from PET-MAD, 12 runs (36 to 72 atoms): 745 to 1,767 s each on 16 vCPUs (AMD EPYC).", "a search of the dopants' sites with the learned potential PET-MAD, 12 runs (71 atoms): 342 to 943 s each on 32 vCPUs (AMD EPYC, Intel Xeon).", "a search of the dopants' sites with the learned potential PET-MAD, 2 runs (71 atoms): 34 to 88 s each on 8 vCPUs (AMD EPYC).", "a film's single points in VASP, in r²SCAN+rVV10, r²SCAN, PBEsol and the LDA, with Bader's charges by critic2, 4 runs (71 to 72 atoms): 1,389 to 2,687 s each on 16 vCPUs (AMD EPYC).", "a film's one-shot HSE06 single point in VASP, after one in r²SCAN+rVV10, 4 runs (71 to 72 atoms): 772 to 1,339 s each on 16 vCPUs (AMD EPYC, Intel Xeon).", "a crystal's single points in VASP, in r²SCAN+rVV10, r²SCAN, PBEsol and the LDA, with Bader's charges by critic2 (24 atoms): 302 s on 8 vCPUs (AMD EPYC).", "a crystal's one-shot HSE06 single point in VASP, after one in r²SCAN+rVV10 (24 atoms): 170 s on 16 vCPUs (AMD EPYC).", "a molecule's r²SCAN+rVV10 relaxation in VASP, and its single points in the other functionals, 2 runs (3 to 4 atoms): 344 to 457 s each on 16 vCPUs (AMD EPYC, Intel Xeon)."]}